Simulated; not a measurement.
{"formula": "Tl3AsSe3", "space_group": "R3m", "property": "the elastic constants, and the bulk, shear and Young's moduli", "method": {"name": "small strains, starting from the crystal as relaxed in r²SCAN+rVV10", "program": "our DFT code", "run_in": "r²SCAN+rVV10", "as_run": ["Our DFT code strained the relaxed crystal, in r²SCAN+rVV10."], "in_general": "The cell is strained slightly along each independent direction, its atoms are relaxed, and the elastic constants are read from the stresses, in the ground state's own method and magnetic order. The moduli are Hill's means for a dense polycrystal at 0 K. They say how a perfect crystal gives at first, and nothing of when it yields or breaks. Our DFT code, VASP or ABINIT gives the forces and stresses, and our own scripts fit the constants to them. Outside our DFT code they also relax the atoms, and they correct VASP's stress for its cutoff."}, "notes": ["Our DFT code strained the relaxed crystal, in r²SCAN+rVV10."], "values": {"bulk_modulus_in_GPa": 25, "shear_modulus_in_GPa": 8, "Young's_modulus_in_GPa": 21}, "structure": {"cell": {"a": 9.901, "c": 7.114}, "sites": [["Tl", "9b", 0.1288, 0.8712, 0], ["As", "3a", 0, 0, 0.5906], ["Se", "9b", 0.1257, 0.8743, 0.4428]], "relaxed_in": "r²SCAN+rVV10", "starting_structure": "a calculated one from the Materials Project"}, "notes_on_the_results": {"notes": ["Elastic constants in GPa (atoms relaxed under strains of about 1%, x along a and y in the plane of a and b): C₁₁ = 34.1, C₁₂ = 18.3, C₁₃ = 21.1, C₃₃ = 35.1, C₄₄ = 8.4, C₁₄ = 1.3.", "A polycrystal, by Hill's mean: bulk modulus 24.9 GPa, shear modulus 7.7 GPa, Young's modulus 20.9 GPa, Poisson's ratio 0.36."]}, "run_times": {"this_calculation": ["Our DFT code, r²SCAN+rVV10 relaxation in a fixed cell for the elastic constants, 5 runs (7 atoms, 7×7×7 k-mesh): from 9 s (1 step) to 2.9 min (5 steps) on 16 vCPUs, summing to 7.3 min.", "Our DFT code, r²SCAN+rVV10 single point for the elastic constants (7 atoms, 7×7×7 k-mesh): 17 s on 4 vCPUs (Intel Xeon).", "Together these used 2.0 vCPU-hours."]}}